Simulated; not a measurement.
{"formula": "Rb6ZnO4", "space_group": "P6_3mc", "property": "Bader charges", "method": {"name": "r²SCAN, with Bader's analysis of the density", "program": "our DFT code", "known_error": "In our tests on over 100 crystals, our DFT code's and VASP's mean charges of an element differed by 0.01 e in the median, and by about 0.3 e at most, in perchlorates, where our DFT code's match a calculation with all the electrons."}, "notes": ["A Bader charge is not an oxidation state: in a salt it's usually smaller, and in an alloy it also counts how the atoms share the space.", "Our own script averages the atoms' charges, and gives any maximum of the density on a bond between two like atoms of a non-metal or metalloid to those atoms.", "The remaining notes are on the crystal's structure and ground state.", "The gap of an oxide of Zn, Cd, In or tetravalent Sn in r²SCAN is often half the real one."], "structure": {"cell": {"a": 8.86, "c": 6.871}, "sites": [["Rb", "6c", 0.1446, 0.8554, 0], ["Rb", "6c", 0.4634, 0.5366, 0.3293], ["Zn", "2b", "1/3", "2/3", 0.7224], ["O", "2b", "1/3", "2/3", 0.0164], ["O", "6c", 0.2052, 0.7948, 0.6263]], "relaxed_in": "r²SCAN", "starting_structure": "a calculated one from the Alexandria database"}, "values": {"mean_charges_e": {"Rb": 0.77, "Zn": 1.13, "O": -1.44}, "mean_basin_volumes_Å3": {"Rb": 24.7, "Zn": 11.2, "O": 18.2}}, "ground_state": {"method": "r²SCAN", "program": "our DFT code", "energy_above_hull_meV_per_atom": 23, "magnetic_order": "none"}, "run_times": {"this_property": ["Our DFT code, r²SCAN single point with Bader charges (22 atoms, 150 k-points): 68 s on 4 vCPUs (Intel Xeon)."]}}